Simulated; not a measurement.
{"formula": "Hf4AuC2S", "space_group": "P-6m2", "property": "magnetic ground state among collinear orders", "method": {"name": "r²SCAN", "program": "dft", "known_error": "On metals with no moment on V to Ni or in an f shell in our tests, it told rightly whether a magnet has a net moment or is an antiferromagnet in 4 of 7, gave moments to 7 of 18 that have no magnetic order, and made weak magnets' moments several times too large. Its competing phases and elements may have used any of our builds. Put on one zero, their energies agreed within 0.13 meV per atom in nine of ten, but about one magnetic run in fifty ended in another state."}, "notes": ["The moments are spins alone, and a site's is that within a sphere whose radius is about 0.4 of its atom's shortest bond.", "A label such as Hf2 counts that element's sites, in the structure's order.", "The values with spin–orbit coupling rest on a further run, with no atom moved and the spins started along c. All the others leave it out.", "The polarisation is averaged over about 0.1 eV."], "caution": "Some of these results are doubtful; see the notes after them.", "values": {"magnetic_order": "ferromagnetic", "kind_of_order_is_decided_in_this_method": false, "net_moment_μB_per_formula_unit": 0.36, "magnetisation_T": 0.034, "site_moments_μB": {"Hf2": 0.03, "Au": 0.03}, "spin_polarisation_at_fermi_level_percent": 0, "with_spin_orbit": {"net_spin_moment_μB_per_formula_unit": 0.3}, "without_it_on_the_same_k_points": {"net_spin_moment_μB_per_formula_unit": 0.49}}, "structure": {"cell": {"a": 3.331, "c": 13.028}, "sites": [["Hf", "2g", 0, 0, 0.3609], ["Hf", "2h", "1/3", "2/3", 0.171], ["Au", "1a", 0, 0, 0], ["C", "2i", "2/3", "1/3", 0.2673], ["S", "1d", "1/3", "2/3", 0.5]], "relaxed_in": "r²SCAN", "starting_structure": "a calculated one from the Open Quantum Materials Database"}, "ground_state": {"method": "r²SCAN", "program": "dft", "energy_above_hull_meV_per_atom": 36}, "notes_on_the_results": {"notes": ["The magnetic order is undecided, since a rougher run with opposed spins, which are slight within the atomic spheres, ended near or below parallel spins and wasn't followed up. The values are for the lowest of the other states. DFT often gives a metal weak moments that the real one lacks, so this one's may not be real.", "No state is clearly lower than this one, of those found from seven collinear starts. One rougher run, whose opposed spins are slight within the atomic spheres, ended 0.1 meV per magnetic atom below parallel spins, and isn't counted among the other states. The atoms that count as magnetic here are half of the Hf and all of the Au.", "Its states at the Fermi level have no value with spin–orbit coupling, since the ground state and the further runs with it and without it don't all have the same net moment, which may or may not be the coupling's doing."]}}